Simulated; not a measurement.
{"material": "A free film of polar orthorhombic (Pca2₁) Hf0.5Zr0.5O2 with (001) faces, 6 layers of cations thick, at its crystal's own lattice, with 2 × (H2O taken up) on each face of the cell, with 1 × (H⁺ taken off on the polarisation's positive face and H⁺ added on its negative one) in the cell", "series": ["A free film of a compound in the phase polar orthorhombic (Pca2₁) with (001) faces, 6 layers of cations thick, at its crystal's own lattice, with 2 × (H2O taken up) on each face of the cell, with 1 × (H⁺ taken off on the polarisation's positive face and H⁺ added on its negative one) in the cell. What changes is the compound.", "A free film of polar orthorhombic (Pca2₁) Hf0.5Zr0.5O2 with (001) faces, at its crystal's own lattice, with 2 × (H2O taken up) on each face of the cell, with 1 × (H⁺ taken off on the polarisation's positive face and H⁺ added on its negative one) in the cell. What changes is the thickness.", "A free film of polar orthorhombic (Pca2₁) Hf0.5Zr0.5O2 with (001) faces, 6 layers of cations thick, at its crystal's own lattice, with n × (H2O taken up) on each face of the cell, with 1 × (H⁺ taken off on the polarisation's positive face and H⁺ added on its negative one) in the cell. What changes is the number n.", "A free film of polar orthorhombic (Pca2₁) Hf0.5Zr0.5O2 with (001) faces, 6 layers of cations thick, at its crystal's own lattice, with 2 × (H2O taken up) on each face of the cell. What changes is what cancels the polarisation's bound charge."], "method": "Plane-wave PAW DFT in VASP 6.6.1, with static nuclei and a 600 eV cutoff, on a neutral periodic film of Zr6Hf6O28H8 with 14 Å of vacuum and a dipole correction. It was cut from the crystal's r²SCAN+rVV10 structure (indexed on a cell of 5.249, 5.038 and 5.061 Å at 90.0°, 90.0° and 90.0°), with a face of 5.038 × 5.249 Å at 90.0°. Hf and Zr fill alternate planes, which cross the film. Energies are on a 2×2 k-mesh that is shifted off Γ. Levels are on a 2×2 one with Γ, which can miss a band's edge, and so are HSE06's energies, as differences from r²SCAN+rVV10's. One-shot HSE06 is HSE06's energy and levels on r²SCAN+rVV10's orbitals, without self-consistency. There is no vibrational energy, substrate or electrode. The learned potential PET-MAD, with an electrostatic term of ours, relaxed 1086 arrangements of a face on 1 cut of the crystal, with the inside held, and then 44 whole films. It also relaxed 7 starts made from the forms that like films take at another thickness or strain, in a smaller cell or in a like compound, or from its own with Hf and Zr exchanged. With steps from PET-MAD, r²SCAN+rVV10 relaxed 4 structures, and this is the lowest that keeps the phase. The others ended +0.05, +0.06 and +0.15 eV from it. No larger cell was searched, and no other phase unless this film or a like one fell into it. Every atom was free, with no symmetry. The other functionals' values are single points on that structure and on its crystal's. By our own marks, a film keeps its phase if at most a twentieth of its middle layers' bonds break, as few are new, and as vectors they lie within 0.35 Å of the crystal's on average. A bond that moves by over 1.2 Å counts as broken.", "known_errors": ["We have no measured energy for this sort of ending.", "The crystals' ionisation energies in HSE06, one-shot or self-consistent, against 9 from photoemission on oxides and GaN: 7% off on average (our mark is 10%), and 3 are too large in size; the changes between them are 71% off (mark 50%), and 24 of 27 go the right way. This missed our marks.", "A search with twice the effort, from another seed, found a lower form, by over 0.02 J/m², in 3 of 34 films with an ending or moved ions that keep their phase. The largest gain was 0.09 J/m², or 8% of their mean surface energy.", "The records give the forms so found, but a film with no such start may have missed as much.", "With hydrogen on the faces, the levels depend on which of several nearly tied arrangements is lowest. In 33 of our first 94 watered films with several forms, those within 0.1 eV of each other differed by over 0.5 eV in the vacuum's step, and by up to 1.9 eV, or 30% of an ionisation energy.", "In PBEsol, Quantum ESPRESSO's energies for each area differ from VASP's by 1.1% on average, in 82 of our bare films.", "On average over the 306 of our bare Hf0.5Zr0.5O2 films that had both, one-shot HSE06 differs from self-consistent HSE06 by 0.2% in the energy for each area, +0.05 eV (+0.6%) in the ionisation energy and +0.13 eV (+2.4%) in the gap."], "doubts": ["Some of these results are doubtful; see the notes after them."], "thickness_at_the_crystal's_density_nm": 1.52, "r²SCAN+rVV10_phase": "Of the 42 bonds that its middle has as cut, it has broken 0, and it has made 0 new. As vectors they lie 0.03 Å from the crystal's. The coordination there is 6.8. So it keeps its phase.", "energies": {"about": "The film's energy over that of its crystal and the gases, for the area of its two faces, so it's their mean. The cell takes up 4 H2O, as free molecules at 0 K.", "surface_energy_J_per_m2": {"r²SCAN+rVV10": -0.192, "r²SCAN": -0.231, "PBEsol": -0.294, "LDA": -0.62, "one-shot HSE06": -0.102, "HSE06": -0.107}, "the_compound's_usual_phase": "monoclinic (P2₁/c)", "the_film's_energy_over_that_phase's_crystal_and_the_gases_meV_per_cation": {"r²SCAN+rVV10": -13.6, "r²SCAN": -8.3, "PBEsol": -25.0, "LDA": -126.5, "one-shot HSE06": 38.7, "HSE06": 37.8}, "its_own_crystal's_part_of_that_meV_per_cation": {"r²SCAN+rVV10": 39.3, "r²SCAN": 55.3, "PBEsol": 55.8, "LDA": 43.9, "one-shot HSE06": 66.7, "HSE06": 67.1}, "coverage": "7.56 × (H2O taken up) per nm²", "energy_of_the_change_from_the_bare_film_eV": {"for": "the whole cell", "r²SCAN+rVV10": -6.508, "r²SCAN": -5.627, "PBEsol": -5.639, "LDA": -7.759, "one-shot HSE06": -4.666, "HSE06": -4.673, "methods_agree_on_the_sign": "yes"}}, "r²SCAN+rVV10_stress": {"about": "The film's stress beyond its crystal's, as the mean of its two faces. It's positive where a face would shrink, and x is along the cell's first axis.", "surface_stress_N_per_m": {"xx": 0.12, "yy": -1.33, "xy": 1.0}}, "r²SCAN+rVV10_polarisation": {"the_crystal's_bound_charge_by_formal_charges": "0.91 e on each face of the cell (55 μC/cm²), positive on the bottom", "opposite_charge_of_the_moved_ions_e": 1, "cations'_mean_shift_against_the_anions_along_x_y_and_the_normal_A": {"in_the_crystal": [0.0, 0.0, -0.289], "in_the_film's_middle": [0.004, -0.001, -0.313]}, "about_that_shift": "The film's is the crystal's, plus the mean change in each middle cation's offset from the centre of the 8 anions that are its nearest in the unstrained crystal.", "that_shift_in_the_middle_along_the_crystal's_as_percent_of_it": 108}, "levels_eV": {"the_top's_vacuum_over_the_bottom's": {"r²SCAN+rVV10": -0.53, "r²SCAN": -0.53, "PBEsol": -0.48, "LDA": -0.48, "HSE06": -0.66}, "about_the_edges": "Against the vacuum beside each face. The film's own edges are its last filled and first empty levels, wherever in the film they lie. The crystal's edges are those of the bulk, placed by the mean potential at the middle layers' cations, so they leave out surface states and confinement.", "the_film's_own_edges": {"r²SCAN+rVV10": {"top": {"ionisation_energy": 5.46, "electron_affinity": 0.96}, "bottom": {"ionisation_energy": 6.0, "electron_affinity": 1.51}, "gap": 4.5}, "one-shot HSE06": {"top": {"ionisation_energy": 6.22, "electron_affinity": 0.47}, "bottom": {"ionisation_energy": 6.76, "electron_affinity": 1.01}, "gap": 5.75}, "HSE06": {"top": {"ionisation_energy": 6.08, "electron_affinity": 0.68}, "bottom": {"ionisation_energy": 6.74, "electron_affinity": 1.34}, "gap": 5.4}}, "the_crystal's_edges": {"r²SCAN+rVV10": {"top": {"ionisation_energy": 5.48, "electron_affinity": 0.89}, "bottom": {"ionisation_energy": 6.02, "electron_affinity": 1.44}, "gap": 4.58}, "one-shot HSE06": {"top": {"ionisation_energy": 6.23, "electron_affinity": 0.4}, "bottom": {"ionisation_energy": 6.77, "electron_affinity": 0.94}, "gap": 5.83}, "HSE06": {"top": {"ionisation_energy": 6.14, "electron_affinity": 0.41}, "bottom": {"ionisation_energy": 6.8, "electron_affinity": 1.07}, "gap": 5.73}}}, "r²SCAN+rVV10_structure": {"about": "Coordinations are Hoppe's effective ones, with their weighted bond lengths. An anion's charge is Bader's, with its hydrogens'. A face's anions are those down to 1.2 Å under its outer layer of cations.", "space_group_within_0.05_A": "P1", "its_cut_leaves_two_like_faces": false, "the_crystal": {"coordination": 6.8, "bond_A": 2.139, "bader_charge_e": 2.67, "anions": ["4 O on 3 cations at 2.11 Å, -1.33 e", "4 O on 4 cations at 2.18 Å, -1.34 e"]}, "layers_of_cations_from_the_top": {"coordination": [6.8, 6.7, 6.8, 6.8, 6.8, 6.7], "bond_A": [2.138, 2.14, 2.139, 2.14, 2.141, 2.137], "bader_charge_e": [2.68, 2.67, 2.67, 2.67, 2.67, 2.68]}, "spacings_between_them_A": [2.516, 2.532, 2.523, 2.516, 2.523], "their_changes_from_the_crystal's_percent": [-0.6, 0.1, -0.3, -0.6, -0.3], "each_face's_anions_and_any_foreign_ones_inside": {"top": ["2 O on 3 cations at 2.10 Å, -1.31 e", "1 O on 4 cations at 2.19 Å, -1.34 e", "1 OH on 1 cation at 2.14 Å, -0.69 e", "2 OH on 2 cations at 2.19 Å, -0.69 e", "1 OH2 on 1 cation at 2.28 Å, -0.02 e"], "bottom": ["1 O on 2 cations at 2.02 Å, -1.30 e", "3 OH on 2 cations at 2.17 Å, -0.68 e"]}, "cell_A": [[5.038, 0.0, 0.0], [-0.002, 5.249, 0.0], [0.0, 0.0, 31.3]], "fractional_positions": {"H": "0.9272 0.1480 0.7761; 0.4663 0.3040 0.7662; 0.9831 0.7503 0.7621; 0.8230 0.4971 0.7499; 0.3034 0.9435 0.7470; 0.7985 0.9942 0.2611; 0.2871 0.3942 0.2544; 0.5225 0.7488 0.2239", "O": "0.0046 0.5623 0.7558; 0.9764 0.0392 0.7529; 0.5393 0.3380 0.7384; 0.4486 0.8368 0.7363; 0.9279 0.3572 0.6748; 0.0505 0.8544 0.6728; 0.4493 0.2333 0.6590; 0.5386 0.7355 0.6580; 0.0735 0.6318 0.5948; 0.9283 0.1311 0.5942; 0.4586 0.2647 0.5773; 0.5383 0.7691 0.5769; 0.9198 0.3706 0.5153; 0.0690 0.8705 0.5142; 0.4555 0.2328 0.4960; 0.5385 0.7379 0.4958; 0.0783 0.6274 0.4348; 0.9243 0.1274 0.4348; 0.4572 0.2618 0.4153; 0.5420 0.7646 0.4147; 0.0831 0.8801 0.3558; 0.9177 0.3738 0.3554; 0.4600 0.2334 0.3346; 0.5492 0.7419 0.3331; 0.0817 0.6264 0.2800; 0.9177 0.1189 0.2752; 0.4298 0.2661 0.2538; 0.5700 0.7763 0.2532", "Hf": "0.7256 0.0344 0.6976; 0.2632 0.9684 0.6166; 0.7291 0.0327 0.5358; 0.2680 0.9663 0.4550; 0.7336 0.0342 0.3753; 0.2759 0.9580 0.2945", "Zr": "0.2629 0.5381 0.6962; 0.7352 0.4688 0.6164; 0.2649 0.5320 0.5355; 0.7324 0.4683 0.4551; 0.2659 0.5322 0.3740; 0.7328 0.4662 0.2936"}}, "notes_on_the_results": {"doubts": ["The bare film leaves this phase, so the energy of the change from it includes that, and is only rough. "]}, "run_times": ["a crystal's r²SCAN+rVV10 relaxation in VASP, with steps from PET-MAD, 2 runs (12 atoms): 219 to 255 s each on 16 vCPUs (AMD EPYC).", "a search of the faces with the learned potential PET-MAD, 5 runs (36 to 48 atoms): 232 to 769 s each on 16 vCPUs (AMD EPYC).", "a film's r²SCAN+rVV10 relaxation in VASP, with steps from PET-MAD, 14 runs (36 to 48 atoms): 339 to 4,136 s each on 16 vCPUs (AMD EPYC, Intel Xeon).", "relaxations with the learned potential PET-MAD, 5 runs (36 to 48 atoms): 22 to 91 s each on 8 vCPUs (AMD EPYC, Intel Xeon).", "a film's single points in VASP, in r²SCAN+rVV10, r²SCAN, PBEsol and the LDA, with Bader's charges by critic2, 2 runs (36 to 48 atoms): 469 to 731 s each on 16 vCPUs (AMD EPYC, Intel Xeon).", "a film's one-shot HSE06 single point in VASP, after one in r²SCAN+rVV10, 2 runs (36 to 48 atoms): 390 to 497 s each on 16 vCPUs (AMD EPYC, Intel Xeon).", "a film's HSE06 single point in VASP, after one in r²SCAN+rVV10, 2 runs (36 to 48 atoms): 2,094 to 4,044 s each on 32 vCPUs (AMD EPYC).", "a crystal's single points in VASP, in r²SCAN+rVV10, r²SCAN, PBEsol and the LDA, with Bader's charges by critic2 (12 atoms): 192 s on 8 vCPUs (AMD EPYC).", "a crystal's one-shot HSE06 single point in VASP, after one in r²SCAN+rVV10, 3 runs (12 atoms): 125 to 210 s each on 8 vCPUs (AMD EPYC).", "a crystal's HSE06 single point in VASP, after one in r²SCAN+rVV10 (12 atoms): 576 s on 16 vCPUs (Intel Xeon).", "a crystal's single points in VASP, in r²SCAN+rVV10, r²SCAN, PBEsol and the LDA, with Bader's charges by critic2, 2 runs (12 atoms): 215 to 322 s each on 16 vCPUs (AMD EPYC).", "a crystal's HSE06 single point in VASP, after one in r²SCAN+rVV10, 2 runs (12 atoms): 929 to 1,308 s each on 32 vCPUs (AMD EPYC).", "a molecule's r²SCAN+rVV10 relaxation in VASP, and its single points in the other functionals (3 atoms): 457 s on 16 vCPUs (AMD EPYC)."]}